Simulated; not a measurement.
{"formula": "Sr4HfZr3O12", "space_group": "P-1", "property": "lattice thermal conductivity", "of": {"temperature_K": 600}, "method": {"name": "the phonons' Boltzmann equation with three-phonon, four-phonon and isotope scattering, and wave-like tunnelling between branches, on forces from r²SCAN", "program": "The DFT code, phono3py 4.13 and FourPhonon 1.3, with our own scripts for the force constants", "known_error": "In our test of r²SCAN near 300 K on 7 crystals with such strongly damped phonons, it was typically a factor of 1.4 from the measured value, and mostly too low."}, "notes": ["Hf and Zr are ordered here on sites with like surroundings, over which a real sample may mix them at random. The conductivity is the ordered model's. Scattering by disorder is left out, so the disordered alloy's may be several times lower, above all where it mixes unlike masses.", "The conductivity is a mean over directions, for the perfect lattice as it is at 0 K, whether or not that survives to this temperature.", "The force constants were fitted to the forces in 142 randomly displaced supercells, with Born charges found by perturbation theory with r²SCAN.", "The strongest bonds set the cubic forces' share, which says little of a loosely held atom.", "The carriers' medians are weighted by the heat that each mode carries, and that of the free path needn't be the product of the other two. These medians follow whichever modes still carry the heat, so more scattering can raise them.", "Branches are counted from the lowest at each wavevector.", "The phonons' mesh has 405 wavevectors, and a listed mode's share of the heat is that of all its equivalent wavevectors together. The modes nearest Γ also stand for the longer waves that the mesh misses, so their shares, and those of the lowest frequencies, depend on the mesh. The four-phonon rates are sampled at random, so the lifetime and share of a mode that is scattered mostly that way can be far off.", "Tunnelling between branches is in the conductivity, and is left out of the shares of the heat and of the medians.", "An element's sites are numbered in the order in which the structure lists them.", "Wavevectors q are in the reciprocal axes of the conventional cell.", "The values leave out spin–orbit coupling.", "The remaining notes are on the crystal's structure and ground state.", "The gap in r²SCAN is typically 20 to 30% too narrow, by our tests."], "caution": "Some of these results are doubtful; see the notes after them.", "structure": {"cell": {"a": 5.787, "b": 5.829, "c": 8.198, "alpha": 89.99, "beta": 89.99, "gamma": 90}, "sites": [["Sr", "2i", 0.0065, 0.5296, 0.7507], ["Sr", "2i", 0.4936, 0.0294, 0.7507], ["Hf", "1a", 0, 0, 0], ["Zr", "1b", 0, 0, 0.5], ["Zr", "1e", 0.5, 0.5, 0], ["Zr", "1h", 0.5, 0.5, 0.5], ["O", "2i", 0.0727, 0.0174, 0.2489], ["O", "2i", 0.2135, 0.2862, 0.5385], ["O", "2i", 0.2158, 0.2821, 0.9617], ["O", "2i", 0.2821, 0.784, 0.9615], ["O", "2i", 0.2864, 0.7863, 0.5389], ["O", "2i", 0.4265, 0.5181, 0.2498]], "relaxed_in": "r²SCAN", "starting_structure": "a guess, made by putting other elements into another crystal's structure, and relaxing or resizing it with learned potentials"}, "values": {"conductivity_W_per_m_K": 2.2, "conductivity_by_axis_W_per_m_K": {"a": 2.2, "b": 2.1, "c": 2.2}, "isotopically_pure_conductivity_W_per_m_K": 2.2, "conductivity_in_100_nm_grains_W_per_m_K": 1.9, "conductivity_by_axis_within_one_100_nm_grain_W_per_m_K": {"a": 1.9, "b": 1.9, "c": 1.9}, "frequency_below_which_heat_is_carried_in_100_nm_grains_cm-1": {"50%": 70, "90%": 346}, "percent_of_heat_by_the_lowest_three_branches_in_100_nm_grains": 58, "lattice_thermal_diffusivity_mm2_per_s": 0.76, "isochoric_heat_capacity_MJ_per_m3_K": 2.83, "heat_carriers": {"median_free_path_nm": 12, "median_speed_km_per_s": 3.1, "median_lifetime_ps": 3.4, "percent_of_heat_capacity_that_carries_half_the_heat": 0.4}, "frequency_below_which_heat_is_carried_cm-1": {"50%": 66, "90%": 322}, "percent_of_heat_by_frequency_cm-1": {"0 to 50": 37, "50 to 100": 31, "100 to 150": 9, "150 to 200": 5, "200 to 250": 4, "250 to 300": 3, "300 to 350": 4, "350 to 400": 3, "over 400": 5}, "percent_of_heat_by_branch": {"1": 21, "2": 22, "3": 23, "4": 1, "5": 1, "6": 0, "7 to 60": 33}, "modes_that_carry_the_most_heat": [{"branch": 3, "at": "q = (1/9, 0, 0)", "equivalent_wavevectors": 2, "frequency_cm-1": 43, "speed_km_per_s": 6.4, "lifetime_ps": 11, "percent_of_heat": 3.9}, {"branch": 3, "at": "q = (0, 1/9, 0)", "equivalent_wavevectors": 2, "frequency_cm-1": 42, "speed_km_per_s": 6.4, "lifetime_ps": 11, "percent_of_heat": 3.9}, {"branch": 3, "at": "q = (0, 0, 1/5)", "equivalent_wavevectors": 2, "frequency_cm-1": 56, "speed_km_per_s": 6.5, "lifetime_ps": 5.4, "percent_of_heat": 2.7}, {"branch": 2, "at": "q = (0, 1/9, 0)", "equivalent_wavevectors": 2, "frequency_cm-1": 25, "speed_km_per_s": 3.8, "lifetime_ps": 21, "percent_of_heat": 2.7}, {"branch": 1, "at": "q = (0, 0, 1/5)", "equivalent_wavevectors": 2, "frequency_cm-1": 30, "speed_km_per_s": 3.6, "lifetime_ps": 16, "percent_of_heat": 2.5}, {"branch": 2, "at": "q = (1/9, 0, 0)", "equivalent_wavevectors": 2, "frequency_cm-1": 25, "speed_km_per_s": 3.8, "lifetime_ps": 18, "percent_of_heat": 2.3}, {"branch": 3, "at": "q = (0, 1/9, 1/5)", "equivalent_wavevectors": 2, "frequency_cm-1": 70, "speed_km_per_s": 6.2, "lifetime_ps": 5.8, "percent_of_heat": 2.0}, {"branch": 2, "at": "q = (0, 0, 1/5)", "equivalent_wavevectors": 2, "frequency_cm-1": 32, "speed_km_per_s": 3.7, "lifetime_ps": 12, "percent_of_heat": 2.0}], "heat_capacity_weighted_anharmonic_linewidth_percent_of_frequency": 6.9, "cubic_forces_at_classical_thermal_displacements_percent_of_harmonic": 20, "four_phonon_percent_of_heat_carrying_phonons_scattering": 17, "tunnelling_percent_of_conductivity": 36}, "ground_state": {"method": "r²SCAN", "program": "dft", "energy_above_hull_meV_per_atom": 0, "magnetic_order": "none"}, "notes_on_the_results": {"notes": ["The conductivity would be 15% higher without four-phonon scattering, and unchanged in the relaxation-time approximation.", "Our own correction for the longest sound waves, which phono3py's mesh samples poorly, gives 11% of the conductivity.", "The grains' walls are taken to scatter every phonon. The conductivity in grains includes 0.77 W/(m K) of tunnelling, which was calculated again with the walls' scattering added to the modes' widths. The values by axis within one grain include tunnelling.", "Tunnelling isn't calculated again for the mean values without four-phonon scattering and with one isotope of each element, but is held at 0.77 W/(m K).", "By the fitted force constants, the lowest optical mode at Γ is 95 cm⁻¹, moving the atoms mostly along b, with 78% of its kinetic energy on Sr (47% on Sr2 and 31% on Sr1); and the lowest mode of the waves that double the cell, at q = (0, 0, 1/2), is 66 cm⁻¹, moving the atoms mostly along a, with 37% of its kinetic energy on Hf, 33% on Sr (18% on Sr2 and 15% on Sr1), 16% on Zr (16% on Zr2) and 14% on O. A mode can be low because its atoms are heavy, so these shares needn't show which atom is held most loosely.", "At 600 K its phonons are strongly damped. Heat then also shifts their frequencies, which is left out, and can change the value by a third or more.", "A separate calculation of its harmonic spectrum, by frozen waves, found no imaginary mode at its own wavevectors."]}, "run_times": {"this_property": ["Drawing of randomly displaced supercells: 4 s on 4 vCPUs (AMD EPYC).", "r²SCAN single point, 144 runs: from 6 s (60 atoms, 6 k-points) to 46 s (100 atoms, 4 k-points) on 16 vCPUs, summing to 37 min.", "r²SCAN single point, 2 runs (60 atoms, 4 k-points): 21 s each on 4 vCPUs (AMD EPYC).", "r²SCAN DFPT permittivity and Born charges with their ground state (20 atoms, 36 k-points, further k-points of its own for the field's response): 22 s on 16 vCPUs (AMD EPYC).", "phono3py and FourPhonon, phonon Boltzmann transport with three-phonon scattering and randomly sampled four-phonon processes, after a fit of force constants to given forces (20 atoms, 405 three-phonon q-points): 18 min on 16 vCPUs (AMD EPYC).", "Together these used 15 vCPU-hours."]}}